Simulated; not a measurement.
{"formula": "CsAgInF6", "space_group": "Imma", "property": "Bader charges", "method": {"name": "r²SCAN, with Bader's analysis of the density", "program": "our DFT code", "known_error": "In our tests on over 100 crystals, our DFT code's and VASP's mean charges of an element differed by 0.01 e in the median, and by about 0.3 e at most, in perchlorates, where our DFT code's match a calculation with all the electrons."}, "notes": ["Sites are numbered by element in the order of the structure's list, and are given only where an element's atoms differ by 0.05 e or more.", "A Bader charge is not an oxidation state: in a salt it's usually smaller, and in an alloy it also counts how the atoms share the space.", "Our own script averages the atoms' charges, and gives any maximum of the density on a bond between two like atoms of a non-metal or metalloid to those atoms.", "The remaining notes are on the crystal's structure and ground state.", "r²SCAN can choose the wrong magnetic order, or give one to a crystal that really has none."], "caution": "The crystal's structure or ground state is in some doubt; see the notes after the results.", "values": {"mean_charges_e": {"Cs": 0.95, "Ag": 1.3, "In": 2.19, "F": -0.74}, "charges_of_unlike_sites_e": {"F1": -0.62, "F2": -0.78, "F3": -0.76}, "mean_basin_volumes_Å3": {"Cs": 41.3, "Ag": 15.4, "In": 11.1, "F": 16.5}}, "structure": {"cell": {"a": 7.544, "b": 8.098, "c": 11.085}, "sites": [["Cs", "4e", 0, 0.25, 0.6425], ["Ag", "4c", 0.25, 0.25, 0.25], ["In", "4a", 0, 0, 0], ["F", "4e", 0, 0.25, 0.3218], ["F", "4e", 0, 0.25, 0.9526], ["F", "16j", 0.196, 0.0272, 0.1278]], "relaxed_in": "r²SCAN", "starting_structure": "a calculated one from the Materials Project"}, "ground_state": {"method": "r²SCAN", "program": "our DFT code", "energy_above_hull_meV_per_atom": 36, "magnetic_order": "antiferromagnetic"}, "notes_on_the_results": {"notes": ["The remaining notes are on the crystal's structure and ground state.", "Started from a learned potential's guess instead, DFT relaxes the crystal into another form, with space group C2/c and 18.80 Å³ per atom, which is 5 meV per atom lower.", "Without a U, the gap in r²SCAN of a compound with moments on an open d shell can be several times too narrow."]}, "run_times": {"this_property": ["Our DFT code, r²SCAN single point with Bader charges (18 atoms, 5×5×5 k-mesh, spin-polarised): 54 s on 16 vCPUs (Intel Xeon)."]}}